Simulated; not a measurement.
{"material": "amorphous Ta₀.₈Dy₀.₂O₂.₃ on 4H-SiC", "family": "amorphous insulators on GaN and silicon carbide", "design": {"channel": "4H-SiC", "host": "Ta", "guest": "Dy", "share": 0.2, "nitrogen": 0}, "what": "one periodic stack of amorphous Ta₀.₈Dy₀.₂O₂.₃ and 4H-SiC(0001), with two interfaces", "formula": "Dy6Ta24C120H24O81Si120", "method": "Quenched from the melt with the learned potential PET-MAD, and partly relaxed in r²SCAN (our DFT code) with the channel's inner planes held. The barriers use this stack's line-up, HSE06 edges for the channel, and dielectric-dependent PBE0 edges for the vibrating glass. The channel is two mirrored halves, whose backs are capped with hydrogen and face each other across a gap.", "check_against_measurements": {"summary": "Barriers for holes were compared with 18 photoemission values from three groups, mostly of simple oxides on GaN. A change of insulator within one group's values was 0.63 eV off, against 1.03 eV for predicting no change, but among the metal oxides alone it was hardly better than predicting no change. Barriers for electrons failed the same check (1.6 eV off, no better than no change), and oxynitrides, the interface's own dipole and the other properties are unchecked.", "properties": {"barrier for holes": {"bar": "missed, with an error in a change of 0.63 eV, where 0.5 was allowed and predicting no change gives 1.03", "least_change_taken_as_resolved": "0.65 eV"}}, "failed": {"barrier for electrons": "an error in a change of 1.63 eV, against a bar of 0.50 and 1.60 for predicting no change"}}, "known_limit": "Against 12 measured cases on GaN and SiC, ten of this method's conduction edges were within about 0.8 eV, as often high as low. MgO's was about 3 eV too low, and that of an oxide of Al and Ti 1.5 eV too high. So a change in the barrier for electrons between insulators was no better than predicting none. Where our DFT code holds a lanthanide's 4f shell in the core, it uses pslibrary's PAW files with an added f projector. That projector was set by agreement with VASP, so a repeat in VASP isn't wholly independent.", "caveats": ["The learned potential treated Dy as Y. DFT has Dy with its 4f shell in the core, so the edges leave out any 4f levels.", "By our own rule, a cell is partly crystallised if its cations' strongest Bragg peak is over half a perfect crystal's. Glassy ones have 0.15 to 0.4 of it, and some lie between.", "The hybrid's gaps of these glasses can miss those of real films by about 2 eV either way. Silica's is 9.9 eV against a measured 8.9 (Afanas'ev and Stesmans, 2000), and MgO's barriers on GaN are 2.3 eV for holes and 0.1 for electrons, against a measured 1.2 and 2.8 (Supardan and colleagues, 2019)."], "quench_ps": 13.8, "partly_crystallised": false, "strongest_bragg_peak_of_the_cations": 0.226, "barriers_ev": {"electrons": -0.151, "holes": 2.639}, "r2scan_gap_at_one_k_point_ev": 1.99, "largest_force_left_ev_angstrom": 0.094, "structure_from_learned_potential": {"lattice_angstrom": [[9.228, 5.328, 0.0], [-9.228, 5.328, 0.0], [0.0, 0.0, 46.051]], "sites_fractional": [["Si", 0.995, 0.4961, 0.5957], ["Si", 0.167, 0.8375, 0.5959], ["Si", 0.0, 0.9999, 0.5943], ["Si", 0.1658, 0.3343, 0.5933], ["Si", 0.3329, 0.6687, 0.5969], ["Si", 0.3311, 0.1677, 0.5952], ["Si", 0.4961, 0.4981, 0.5954], ["Si", 0.6673, 0.8357, 0.5956], ["Si", 0.5002, 0.0012, 0.5964], ["Si", 0.6706, 0.3333, 0.5951], ["Si", 0.8318, 0.6657, 0.5961], ["Si", 0.8337, 0.1661, 0.5943], ["C", 0.1641, 0.667, 0.5832], ["C", 0.3335, 0.002, 0.5818], ["C", 0.1658, 0.1669, 0.5806], ["C", 0.3332, 0.5023, 0.5814], ["C", 0.5001, 0.8342, 0.5821], ["C", 0.501, 0.3331, 0.5824], ["C", 0.6643, 0.6663, 0.5825], ["C", 0.8338, 0.0001, 0.5815], ["C", 0.667, 0.1661, 0.5815], ["C", 0.8328, 0.5007, 0.5812], ["C", 0.999, 0.8326, 0.5818], ["C", 0.999, 0.333, 0.5809], ["Si", 0.1661, 0.6669, 0.5413], ["Si", 0.3334, 0.0003, 0.5408], ["Si", 0.1665, 0.1664, 0.5401], ["Si", 0.3338, 0.5011, 0.5405], ["Si", 0.4999, 0.8333, 0.541], ["Si", 0.5003, 0.3332, 0.5408], ["Si", 0.6659, 0.6664, 0.541], ["Si", 0.8332, 0.9999, 0.5404], ["Si", 0.6664, 0.1664, 0.5406], ["Si", 0.8334, 0.5003, 0.5406], ["Si", 0.9999, 0.8328, 0.5407], ["Si", 0.9996, 0.3334, 0.5402], ["C", 0.1667, 0.5, 0.5269], ["C", 0.3333, 0.8333, 0.5269], ["C", 0.1667, 1.0, 0.5269], ["C", 0.3333, 0.3333, 0.5269], ["C", 0.5, 0.6667, 0.5269], ["C", 0.5, 0.1667, 0.5269], ["C", 0.6667, 0.5, 0.5269], ["C", 0.8333, 0.8333, 0.5269], ["C", 0.6667, 1.0, 0.5269], ["C", 0.8333, 0.3333, 0.5269], ["C", 0.0, 0.6667, 0.5269], ["C", 0.0, 0.1667, 0.5269], ["Si", 0.1667, 0.5, 0.4857], ["Si", 0.3333, 0.8333, 0.4857], ["Si", 0.1667, 1.0, 0.4857], ["Si", 0.3333, 0.3333, 0.4857], ["Si", 0.5, 0.6667, 0.4857], ["Si", 0.5, 0.1667, 0.4857], ["Si", 0.6667, 0.5, 0.4857], ["Si", 0.8333, 0.8333, 0.4857], ["Si", 0.6667, 1.0, 0.4857], ["Si", 0.8333, 0.3333, 0.4857], ["Si", 0.0, 0.6667, 0.4857], ["Si", 0.0, 0.1667, 0.4857], ["C", 0.1667, 0.6667, 0.472], ["C", 0.3333, 0.0, 0.472], ["C", 0.1667, 0.1667, 0.472], ["C", 0.3333, 0.5, 0.472], ["C", 0.5, 0.8333, 0.472], ["C", 0.5, 0.3333, 0.472], ["C", 0.6667, 0.6667, 0.472], ["C", 0.8333, 0.0, 0.472], ["C", 0.6667, 0.1667, 0.472], ["C", 0.8333, 0.5, 0.472], ["C", 0.0, 0.8333, 0.472], ["C", 0.0, 0.3333, 0.472], ["Si", 0.1667, 0.6667, 0.4311], ["Si", 0.3333, 0.0, 0.4311], ["Si", 0.1667, 0.1667, 0.4311], ["Si", 0.3333, 0.5, 0.4311], ["Si", 0.5, 0.8333, 0.4311], ["Si", 0.5, 0.3333, 0.4311], ["Si", 0.6667, 0.6667, 0.4311], ["Si", 0.8333, 0.0, 0.4311], ["Si", 0.6667, 0.1667, 0.4311], ["Si", 0.8333, 0.5, 0.4311], ["Si", 0.0, 0.8333, 0.4311], ["Si", 0.0, 0.3333, 0.4311], ["C", 1.0, 0.5, 0.4175], ["C", 0.1667, 0.8333, 0.4175], ["C", 0.0, 0.0, 0.4175], ["C", 0.1667, 0.3333, 0.4175], ["C", 0.3333, 0.6667, 0.4175], ["C", 0.3333, 0.1667, 0.4175], ["C", 0.5, 0.5, 0.4175], ["C", 0.6667, 0.8333, 0.4175], ["C", 0.5, 1.0, 0.4175], ["C", 0.6667, 0.3333, 0.4175], ["C", 0.8333, 0.6667, 0.4175], ["C", 0.8333, 0.1667, 0.4175], ["Si", 1.0, 0.5, 0.3764], ["Si", 0.1667, 0.8333, 0.3764], ["Si", 0.0, 0.0, 0.3764], ["Si", 0.1667, 0.3333, 0.3764], ["Si", 0.3333, 0.6667, 0.3764], ["Si", 0.3333, 0.1667, 0.3764], ["Si", 0.5, 0.5, 0.3764], ["Si", 0.6667, 0.8333, 0.3764], ["Si", 0.5, 1.0, 0.3764], ["Si", 0.6667, 0.3333, 0.3764], ["Si", 0.8333, 0.6667, 0.3764], ["Si", 0.8333, 0.1667, 0.3764], ["C", 0.1667, 0.6667, 0.3627], ["C", 0.3333, 0.0, 0.3627], ["C", 0.1667, 0.1667, 0.3627], ["C", 0.3333, 0.5, 0.3627], ["C", 0.5, 0.8333, 0.3627], ["C", 0.5, 0.3333, 0.3627], ["C", 0.6667, 0.6667, 0.3627], ["C", 0.8333, 0.0, 0.3627], ["C", 0.6667, 0.1667, 0.3627], ["C", 0.8333, 0.5, 0.3627], ["C", 0.0, 0.8333, 0.3627], ["C", 0.0, 0.3333, 0.3627], ["H", 0.1667, 0.6667, 0.3395], ["H", 0.3333, 0.0, 0.3395], ["H", 0.1667, 0.1667, 0.3395], ["H", 0.3333, 0.5, 0.3395], ["H", 0.5, 0.8333, 0.3395], ["H", 0.5, 0.3333, 0.3395], ["H", 0.6667, 0.6667, 0.3395], ["H", 0.8333, 0.0, 0.3395], ["H", 0.6667, 0.1667, 0.3395], ["H", 0.8333, 0.5, 0.3395], ["H", 0.0, 0.8333, 0.3395], ["H", 0.0, 0.3333, 0.3395], ["Si", 0.0032, 0.5029, 0.9979], ["Si", 0.165, 0.8326, 0.0015], ["Si", 0.0011, 0.0004, 0.0006], ["Si", 0.166, 0.3361, 0.9997], ["Si", 0.3321, 0.6652, 0.999], ["Si", 0.3347, 0.1689, 0.0011], ["Si", 0.4985, 0.502, 0.9994], ["Si", 0.67, 0.8369, 0.9999], ["Si", 0.499, 0.002, 0.9998], ["Si", 0.6636, 0.3355, 0.9987], ["Si", 0.8308, 0.6706, 0.9982], ["Si", 0.8331, 0.1696, 0.9997], ["C", 0.1675, 0.6672, 0.0137], ["C", 0.3321, 0.9999, 0.0142], ["C", 0.167, 0.1691, 0.0131], ["C", 0.3324, 0.5008, 0.0137], ["C", 0.5, 0.8341, 0.0121], ["C", 0.5006, 0.3363, 0.0141], ["C", 0.6664, 0.6688, 0.0135], ["C", 0.8348, 0.0039, 0.0138], ["C", 0.6662, 0.1695, 0.0131], ["C", 0.8335, 0.5027, 0.0111], ["C", 0.998, 0.8321, 0.014], ["C", 0.9991, 0.3352, 0.0133], ["Si", 0.1667, 0.6662, 0.0545], ["Si", 0.3332, 0.9999, 0.0549], ["Si", 0.1667, 0.1675, 0.0545], ["Si", 0.3331, 0.5002, 0.0544], ["Si", 0.4998, 0.8331, 0.054], ["Si", 0.5005, 0.3341, 0.0546], ["Si", 0.6668, 0.667, 0.0544], ["Si", 0.8336, 0.0008, 0.0546], ["Si", 0.6667, 0.1675, 0.0543], ["Si", 0.8334, 0.5006, 0.0535], ["Si", 0.999, 0.8325, 0.0547], ["Si", 0.9998, 0.3338, 0.0543], ["C", 0.1667, 0.5, 0.0682], ["C", 0.3333, 0.8333, 0.0682], ["C", 0.1667, 1.0, 0.0682], ["C", 0.3333, 0.3333, 0.0682], ["C", 0.5, 0.6667, 0.0682], ["C", 0.5, 0.1667, 0.0682], ["C", 0.6667, 0.5, 0.0682], ["C", 0.8333, 0.8333, 0.0682], ["C", 0.6667, 1.0, 0.0682], ["C", 0.8333, 0.3333, 0.0682], ["C", 0.0, 0.6667, 0.0682], ["C", 0.0, 0.1667, 0.0682], ["Si", 0.1667, 0.5, 0.1094], ["Si", 0.3333, 0.8333, 0.1094], ["Si", 0.1667, 1.0, 0.1094], ["Si", 0.3333, 0.3333, 0.1094], ["Si", 0.5, 0.6667, 0.1094], ["Si", 0.5, 0.1667, 0.1094], ["Si", 0.6667, 0.5, 0.1094], ["Si", 0.8333, 0.8333, 0.1094], ["Si", 0.6667, 1.0, 0.1094], ["Si", 0.8333, 0.3333, 0.1094], ["Si", 0.0, 0.6667, 0.1094], ["Si", 0.0, 0.1667, 0.1094], ["C", 0.1667, 0.6667, 0.123], ["C", 0.3333, 0.0, 0.123], ["C", 0.1667, 0.1667, 0.123], ["C", 0.3333, 0.5, 0.123], ["C", 0.5, 0.8333, 0.123], ["C", 0.5, 0.3333, 0.123], ["C", 0.6667, 0.6667, 0.123], ["C", 0.8333, 0.0, 0.123], ["C", 0.6667, 0.1667, 0.123], ["C", 0.8333, 0.5, 0.123], ["C", 0.0, 0.8333, 0.123], ["C", 0.0, 0.3333, 0.123], ["Si", 0.1667, 0.6667, 0.164], ["Si", 0.3333, 0.0, 0.164], ["Si", 0.1667, 0.1667, 0.164], ["Si", 0.3333, 0.5, 0.164], ["Si", 0.5, 0.8333, 0.164], ["Si", 0.5, 0.3333, 0.164], ["Si", 0.6667, 0.6667, 0.164], ["Si", 0.8333, 0.0, 0.164], ["Si", 0.6667, 0.1667, 0.164], ["Si", 0.8333, 0.5, 0.164], ["Si", 0.0, 0.8333, 0.164], ["Si", 0.0, 0.3333, 0.164], ["C", 1.0, 0.5, 0.1776], ["C", 0.1667, 0.8333, 0.1776], ["C", 0.0, 0.0, 0.1776], ["C", 0.1667, 0.3333, 0.1776], ["C", 0.3333, 0.6667, 0.1776], ["C", 0.3333, 0.1667, 0.1776], ["C", 0.5, 0.5, 0.1776], ["C", 0.6667, 0.8333, 0.1776], ["C", 0.5, 1.0, 0.1776], ["C", 0.6667, 0.3333, 0.1776], ["C", 0.8333, 0.6667, 0.1776], ["C", 0.8333, 0.1667, 0.1776], ["Si", 1.0, 0.5, 0.2187], ["Si", 0.1667, 0.8333, 0.2187], ["Si", 0.0, 0.0, 0.2187], ["Si", 0.1667, 0.3333, 0.2187], ["Si", 0.3333, 0.6667, 0.2187], ["Si", 0.3333, 0.1667, 0.2187], ["Si", 0.5, 0.5, 0.2187], ["Si", 0.6667, 0.8333, 0.2187], ["Si", 0.5, 1.0, 0.2187], ["Si", 0.6667, 0.3333, 0.2187], ["Si", 0.8333, 0.6667, 0.2187], ["Si", 0.8333, 0.1667, 0.2187], ["C", 0.1667, 0.6667, 0.2324], ["C", 0.3333, 0.0, 0.2324], ["C", 0.1667, 0.1667, 0.2324], ["C", 0.3333, 0.5, 0.2324], ["C", 0.5, 0.8333, 0.2324], ["C", 0.5, 0.3333, 0.2324], ["C", 0.6667, 0.6667, 0.2324], ["C", 0.8333, 0.0, 0.2324], ["C", 0.6667, 0.1667, 0.2324], ["C", 0.8333, 0.5, 0.2324], ["C", 0.0, 0.8333, 0.2324], ["C", 0.0, 0.3333, 0.2324], ["H", 0.1667, 0.6667, 0.2556], ["H", 0.3333, 0.0, 0.2556], ["H", 0.1667, 0.1667, 0.2556], ["H", 0.3333, 0.5, 0.2556], ["H", 0.5, 0.8333, 0.2556], ["H", 0.5, 0.3333, 0.2556], ["H", 0.6667, 0.6667, 0.2556], ["H", 0.8333, 0.0, 0.2556], ["H", 0.6667, 0.1667, 0.2556], ["H", 0.8333, 0.5, 0.2556], ["H", 0.0, 0.8333, 0.2556], ["H", 0.0, 0.3333, 0.2556], ["O", 0.3113, 0.0069, 0.9201], ["Ta", 0.6193, 0.7095, 0.866], ["O", 0.6123, 0.6543, 0.6792], ["O", 0.2805, 0.4553, 0.91], ["O", 0.6942, 0.85, 0.9646], ["O", 0.3333, 0.0405, 0.682], ["O", 0.2242, 0.3452, 0.8341], ["O", 0.3325, 0.6772, 0.6319], ["O", 0.8213, 0.6816, 0.9621], ["O", 0.6863, 0.3173, 0.6831], ["O", 0.7632, 0.3429, 0.8687], ["Ta", 0.0119, 0.8527, 0.8553], ["O", 0.8154, 0.1523, 0.7555], ["Ta", 0.6851, 0.4763, 0.7532], ["O", 0.692, 0.7617, 0.9098], ["O", 0.3209, 0.7949, 0.8317], ["Ta", 0.6501, 0.1353, 0.8651], ["O", 0.1332, 0.5006, 0.7898], ["O", 0.8836, 0.4337, 0.8113], ["O", 0.4175, 0.5504, 0.7849], ["O", 0.3499, 0.1692, 0.9661], ["O", 0.6553, 0.1044, 0.8263], ["Ta", 0.3142, 0.7893, 0.8708], ["O", 0.3347, 0.6336, 0.7306], ["O", 0.7941, 0.1565, 0.6886], ["O", 0.9519, 0.2183, 0.8051], ["O", 0.1664, 0.1755, 0.6761], ["Ta", 0.1501, 0.516, 0.7081], ["O", 0.2688, 0.4718, 0.6839], ["O", 0.5921, 0.5333, 0.8837], ["Dy", 0.3467, 0.8413, 0.6607], ["O", 0.3194, 0.6473, 0.9634], ["O", 0.436, 0.7034, 0.875], ["O", 0.6518, 0.1697, 0.9158], ["O", 0.4819, 0.5303, 0.8386], ["O", 0.1747, 0.3379, 0.6286], ["O", 0.5345, 0.8693, 0.6872], ["O", 0.1785, 0.8645, 0.6321], ["O", 0.977, 0.8212, 0.9145], ["O", 0.311, 0.171, 0.6309], ["Dy", 0.6741, 0.5078, 0.6615], ["O", 0.8228, 0.6576, 0.631], ["O", 0.6127, 0.8693, 0.757], ["O", 0.9906, 0.3632, 0.9149], ["O", 0.0109, 0.998, 0.6301], ["Dy", 0.6378, 0.5196, 0.9315], ["O", 0.2542, 0.2105, 0.7911], ["O", 0.6843, 0.8526, 0.6312], ["O", 0.1255, 0.5548, 0.8567], ["O", 0.7904, 0.1031, 0.879], ["Ta", 0.4915, 0.6639, 0.7522], ["Ta", 0.6775, 0.8407, 0.6725], ["O", 0.0302, 0.8601, 0.6831], ["Ta", 0.3046, 0.3547, 0.6585], ["Ta", 0.0124, 0.7529, 0.7179], ["O", 0.582, 0.4039, 0.7887], ["Ta", 0.1513, 0.0105, 0.6572], ["O", 0.165, 0.8506, 0.8766], ["O", 0.0953, 0.0625, 0.8487], ["O", 0.9462, 0.9792, 0.7945], ["O", 0.4648, 0.9793, 0.8768], ["Ta", 0.0947, 0.1632, 0.815], ["O", 0.9963, 0.9842, 0.9658], ["O", 0.1543, 0.6993, 0.7015], ["Dy", 0.3709, 0.359, 0.8804], ["O", 0.9699, 0.4635, 0.6306], ["O", 0.4775, 0.2983, 0.914], ["O", 0.6886, 0.3352, 0.6309], ["O", 0.6171, 0.8026, 0.8292], ["O", 0.4967, 0.0004, 0.6313], ["O", 0.8285, 0.5965, 0.7152], ["O", 0.9958, 0.8994, 0.7401], ["O", 0.5529, 0.076, 0.7207], ["O", 0.8286, 0.8311, 0.8602], ["Ta", 0.9735, 0.8175, 0.7784], ["O", 0.0656, 0.7269, 0.7578], ["O", 0.4537, 0.3378, 0.6803], ["O", 0.0236, 0.5087, 0.963], ["O", 0.6453, 0.3317, 0.9626], ["O", 0.2029, 0.6894, 0.9126], ["Ta", 0.4841, 0.1602, 0.9395], ["O", 0.8302, 0.175, 0.9637], ["Ta", 0.8351, 0.3063, 0.6569], ["Ta", 0.8384, 0.1837, 0.9226], ["O", 0.0538, 0.3959, 0.7389], ["O", 0.9033, 0.6374, 0.8582], ["O", 0.9043, 0.05, 0.9201], ["O", 0.4342, 0.257, 0.8422], ["O", 0.1645, 0.3502, 0.9641], ["Ta", 0.8415, 0.8688, 0.9378], ["O", 0.79, 0.6648, 0.7768], ["O", 0.99, 0.4226, 0.6828], ["O", 0.5289, 0.3091, 0.7344], ["O", 0.8207, 0.4161, 0.7577], ["O", 0.0541, 0.8268, 0.817], ["Ta", 0.4263, 0.3659, 0.8133], ["O", 0.4984, 0.0185, 0.9647], ["O", 0.157, 0.8254, 0.9656], ["O", 0.8347, 0.1705, 0.6303], ["O", 0.4793, 0.4773, 0.6315], ["Dy", 0.7279, 0.983, 0.7997], ["Ta", 0.1515, 0.8288, 0.9256], ["Ta", 0.5021, 0.2019, 0.7005], ["O", 0.7927, 0.9279, 0.706], ["Ta", 0.9288, 0.4864, 0.8494], ["O", 0.5885, 0.5816, 0.7359], ["Ta", 0.9553, 0.366, 0.7772], ["Ta", 0.7164, 0.047, 0.7224], ["O", 0.5002, 0.5056, 0.9645], ["Ta", 0.1809, 0.4968, 0.9378], ["Dy", 0.3048, 0.5866, 0.8225]]}, "structure_after_r2scan": {"lattice_angstrom": [[9.228, 5.328, 0.0], [-9.228, 5.328, 0.0], [0.0, 0.0, 46.051]], "sites_fractional": [["Si", 0.9961, 0.4957, 0.5951], ["Si", 0.1681, 0.8358, 0.5957], ["Si", 0.0007, 0.9983, 0.5944], ["Si", 0.1665, 0.333, 0.5934], ["Si", 0.3337, 0.6671, 0.5966], ["Si", 0.3318, 0.1662, 0.595], ["Si", 0.4972, 0.4969, 0.5954], ["Si", 0.6674, 0.834, 0.5952], ["Si", 0.501, 0.0001, 0.5962], ["Si", 0.6717, 0.3324, 0.5949], ["Si", 0.8322, 0.6646, 0.596], ["Si", 0.8343, 0.1652, 0.5942], ["C", 0.1651, 0.666, 0.5831], ["C", 0.3342, 0.0009, 0.5818], ["C", 0.166, 0.1657, 0.5808], ["C", 0.3338, 0.5008, 0.5816], ["C", 0.5006, 0.8332, 0.582], ["C", 0.5017, 0.3318, 0.5825], ["C", 0.6647, 0.6651, 0.5824], ["C", 0.8347, 0.9992, 0.5817], ["C", 0.6677, 0.1652, 0.5815], ["C", 0.8335, 0.5002, 0.581], ["C", 0.9997, 0.8315, 0.5819], ["C", 0.0, 0.3321, 0.581], ["Si", 0.1661, 0.6666, 0.5411], ["Si", 0.3335, 0.0002, 0.5407], ["Si", 0.1664, 0.1661, 0.5401], ["Si", 0.3339, 0.5008, 0.5406], ["Si", 0.5, 0.8331, 0.5409], ["Si", 0.5004, 0.3329, 0.5408], ["Si", 0.6658, 0.666, 0.5409], ["Si", 0.8336, 0.9999, 0.5404], ["Si", 0.6666, 0.1662, 0.5405], ["Si", 0.8334, 0.5002, 0.5404], ["Si", 1.0, 0.8326, 0.5407], ["Si", 0.9998, 0.3331, 0.5402], ["C", 0.1667, 0.5, 0.5269], ["C", 0.3333, 0.8333, 0.5269], ["C", 0.1667, 1.0, 0.5269], ["C", 0.3333, 0.3333, 0.5269], ["C", 0.5, 0.6667, 0.5269], ["C", 0.5, 0.1667, 0.5269], ["C", 0.6667, 0.5, 0.5269], ["C", 0.8333, 0.8333, 0.5269], ["C", 0.6667, 1.0, 0.5269], ["C", 0.8333, 0.3333, 0.5269], ["C", 0.0, 0.6667, 0.5269], ["C", 0.0, 0.1667, 0.5269], ["Si", 0.1667, 0.5, 0.4857], ["Si", 0.3333, 0.8333, 0.4857], ["Si", 0.1667, 1.0, 0.4857], ["Si", 0.3333, 0.3333, 0.4857], ["Si", 0.5, 0.6667, 0.4857], ["Si", 0.5, 0.1667, 0.4857], ["Si", 0.6667, 0.5, 0.4857], ["Si", 0.8333, 0.8333, 0.4857], ["Si", 0.6667, 1.0, 0.4857], ["Si", 0.8333, 0.3333, 0.4857], ["Si", 0.0, 0.6667, 0.4857], ["Si", 0.0, 0.1667, 0.4857], ["C", 0.1667, 0.6667, 0.472], ["C", 0.3333, 0.0, 0.472], ["C", 0.1667, 0.1667, 0.472], ["C", 0.3333, 0.5, 0.472], ["C", 0.5, 0.8333, 0.472], ["C", 0.5, 0.3333, 0.472], ["C", 0.6667, 0.6667, 0.472], ["C", 0.8333, 0.0, 0.472], ["C", 0.6667, 0.1667, 0.472], ["C", 0.8333, 0.5, 0.472], ["C", 0.0, 0.8333, 0.472], ["C", 0.0, 0.3333, 0.472], ["Si", 0.1667, 0.6667, 0.4311], ["Si", 0.3333, 0.0, 0.4311], ["Si", 0.1667, 0.1667, 0.4311], ["Si", 0.3333, 0.5, 0.4311], ["Si", 0.5, 0.8333, 0.4311], ["Si", 0.5, 0.3333, 0.4311], ["Si", 0.6667, 0.6667, 0.4311], ["Si", 0.8333, 0.0, 0.4311], ["Si", 0.6667, 0.1667, 0.4311], ["Si", 0.8333, 0.5, 0.4311], ["Si", 0.0, 0.8333, 0.4311], ["Si", 0.0, 0.3333, 0.4311], ["C", 1.0, 0.5, 0.4175], ["C", 0.1667, 0.8333, 0.4175], ["C", 0.0, 0.0, 0.4175], ["C", 0.1667, 0.3333, 0.4175], ["C", 0.3333, 0.6667, 0.4175], ["C", 0.3333, 0.1667, 0.4175], ["C", 0.5, 0.5, 0.4175], ["C", 0.6667, 0.8333, 0.4175], ["C", 0.5, 1.0, 0.4175], ["C", 0.6667, 0.3333, 0.4175], ["C", 0.8333, 0.6667, 0.4175], ["C", 0.8333, 0.1667, 0.4175], ["Si", 1.0, 0.5, 0.3764], ["Si", 0.1667, 0.8333, 0.3764], ["Si", 0.0, 0.0, 0.3764], ["Si", 0.1667, 0.3333, 0.3764], ["Si", 0.3333, 0.6667, 0.3764], ["Si", 0.3333, 0.1667, 0.3764], ["Si", 0.5, 0.5, 0.3764], ["Si", 0.6667, 0.8333, 0.3764], ["Si", 0.5, 1.0, 0.3764], ["Si", 0.6667, 0.3333, 0.3764], ["Si", 0.8333, 0.6667, 0.3764], ["Si", 0.8333, 0.1667, 0.3764], ["C", 0.1667, 0.6667, 0.3627], ["C", 0.3333, 0.0, 0.3627], ["C", 0.1667, 0.1667, 0.3627], ["C", 0.3333, 0.5, 0.3627], ["C", 0.5, 0.8333, 0.3627], ["C", 0.5, 0.3333, 0.3627], ["C", 0.6667, 0.6667, 0.3627], ["C", 0.8333, 0.0, 0.3627], ["C", 0.6667, 0.1667, 0.3627], ["C", 0.8333, 0.5, 0.3627], ["C", 0.0, 0.8333, 0.3627], ["C", 0.0, 0.3333, 0.3627], ["H", 0.1667, 0.6667, 0.3395], ["H", 0.3333, 0.0, 0.3395], ["H", 0.1667, 0.1667, 0.3395], ["H", 0.3333, 0.5, 0.3395], ["H", 0.5, 0.8333, 0.3395], ["H", 0.5, 0.3333, 0.3395], ["H", 0.6667, 0.6667, 0.3395], ["H", 0.8333, 0.0, 0.3395], ["H", 0.6667, 0.1667, 0.3395], ["H", 0.8333, 0.5, 0.3395], ["H", 0.0, 0.8333, 0.3395], ["H", 0.0, 0.3333, 0.3395], ["Si", 0.0026, 0.5012, 0.9982], ["Si", 0.1648, 0.8315, 0.0016], ["Si", 0.0007, 0.9992, 0.0009], ["Si", 0.1654, 0.3342, 0.0003], ["Si", 0.3316, 0.6635, 0.9993], ["Si", 0.3343, 0.1672, 0.0013], ["Si", 0.498, 0.5006, 0.9998], ["Si", 0.6695, 0.8354, 1.0], ["Si", 0.4987, 0.0003, 0.0002], ["Si", 0.663, 0.3337, 0.9991], ["Si", 0.8307, 0.6691, 0.9986], ["Si", 0.8324, 0.1682, 0.9998], ["C", 0.167, 0.6663, 0.0136], ["C", 0.3317, 0.9985, 0.0142], ["C", 0.1667, 0.1675, 0.0132], ["C", 0.3321, 0.4995, 0.0139], ["C", 0.4998, 0.8327, 0.0121], ["C", 0.5, 0.3349, 0.0141], ["C", 0.666, 0.6678, 0.0135], ["C", 0.8343, 0.0027, 0.0136], ["C", 0.6659, 0.1682, 0.0132], ["C", 0.8332, 0.5013, 0.0111], ["C", 0.9981, 0.8313, 0.0139], ["C", 0.9984, 0.3338, 0.0134], ["Si", 0.1667, 0.6661, 0.0545], ["Si", 0.3331, 0.9995, 0.0549], ["Si", 0.1667, 0.167, 0.0546], ["Si", 0.3331, 0.4999, 0.0546], ["Si", 0.4997, 0.8327, 0.0541], ["Si", 0.5002, 0.3338, 0.0547], ["Si", 0.6667, 0.6668, 0.0544], ["Si", 0.8335, 0.0006, 0.0546], ["Si", 0.6666, 0.1673, 0.0544], ["Si", 0.8333, 0.5003, 0.0536], ["Si", 0.999, 0.8323, 0.0548], ["Si", 0.9995, 0.3335, 0.0544], ["C", 0.1667, 0.5, 0.0682], ["C", 0.3333, 0.8333, 0.0682], ["C", 0.1667, 1.0, 0.0682], ["C", 0.3333, 0.3333, 0.0682], ["C", 0.5, 0.6667, 0.0682], ["C", 0.5, 0.1667, 0.0682], ["C", 0.6667, 0.5, 0.0682], ["C", 0.8333, 0.8333, 0.0682], ["C", 0.6667, 1.0, 0.0682], ["C", 0.8333, 0.3333, 0.0682], ["C", 0.0, 0.6667, 0.0682], ["C", 0.0, 0.1667, 0.0682], ["Si", 0.1667, 0.5, 0.1094], ["Si", 0.3333, 0.8333, 0.1094], ["Si", 0.1667, 1.0, 0.1094], ["Si", 0.3333, 0.3333, 0.1094], ["Si", 0.5, 0.6667, 0.1094], ["Si", 0.5, 0.1667, 0.1094], ["Si", 0.6667, 0.5, 0.1094], ["Si", 0.8333, 0.8333, 0.1094], ["Si", 0.6667, 1.0, 0.1094], ["Si", 0.8333, 0.3333, 0.1094], ["Si", 0.0, 0.6667, 0.1094], ["Si", 0.0, 0.1667, 0.1094], ["C", 0.1667, 0.6667, 0.123], ["C", 0.3333, 0.0, 0.123], ["C", 0.1667, 0.1667, 0.123], ["C", 0.3333, 0.5, 0.123], ["C", 0.5, 0.8333, 0.123], ["C", 0.5, 0.3333, 0.123], ["C", 0.6667, 0.6667, 0.123], ["C", 0.8333, 0.0, 0.123], ["C", 0.6667, 0.1667, 0.123], ["C", 0.8333, 0.5, 0.123], ["C", 0.0, 0.8333, 0.123], ["C", 0.0, 0.3333, 0.123], ["Si", 0.1667, 0.6667, 0.164], ["Si", 0.3333, 0.0, 0.164], ["Si", 0.1667, 0.1667, 0.164], ["Si", 0.3333, 0.5, 0.164], ["Si", 0.5, 0.8333, 0.164], ["Si", 0.5, 0.3333, 0.164], ["Si", 0.6667, 0.6667, 0.164], ["Si", 0.8333, 0.0, 0.164], ["Si", 0.6667, 0.1667, 0.164], ["Si", 0.8333, 0.5, 0.164], ["Si", 0.0, 0.8333, 0.164], ["Si", 0.0, 0.3333, 0.164], ["C", 1.0, 0.5, 0.1776], ["C", 0.1667, 0.8333, 0.1776], ["C", 0.0, 0.0, 0.1776], ["C", 0.1667, 0.3333, 0.1776], ["C", 0.3333, 0.6667, 0.1776], ["C", 0.3333, 0.1667, 0.1776], ["C", 0.5, 0.5, 0.1776], ["C", 0.6667, 0.8333, 0.1776], ["C", 0.5, 1.0, 0.1776], ["C", 0.6667, 0.3333, 0.1776], ["C", 0.8333, 0.6667, 0.1776], ["C", 0.8333, 0.1667, 0.1776], ["Si", 1.0, 0.5, 0.2187], ["Si", 0.1667, 0.8333, 0.2187], ["Si", 0.0, 0.0, 0.2187], ["Si", 0.1667, 0.3333, 0.2187], ["Si", 0.3333, 0.6667, 0.2187], ["Si", 0.3333, 0.1667, 0.2187], ["Si", 0.5, 0.5, 0.2187], ["Si", 0.6667, 0.8333, 0.2187], ["Si", 0.5, 1.0, 0.2187], ["Si", 0.6667, 0.3333, 0.2187], ["Si", 0.8333, 0.6667, 0.2187], ["Si", 0.8333, 0.1667, 0.2187], ["C", 0.1667, 0.6667, 0.2324], ["C", 0.3333, 0.0, 0.2324], ["C", 0.1667, 0.1667, 0.2324], ["C", 0.3333, 0.5, 0.2324], ["C", 0.5, 0.8333, 0.2324], ["C", 0.5, 0.3333, 0.2324], ["C", 0.6667, 0.6667, 0.2324], ["C", 0.8333, 0.0, 0.2324], ["C", 0.6667, 0.1667, 0.2324], ["C", 0.8333, 0.5, 0.2324], ["C", 0.0, 0.8333, 0.2324], ["C", 0.0, 0.3333, 0.2324], ["H", 0.1667, 0.6667, 0.2556], ["H", 0.3333, 0.0, 0.2556], ["H", 0.1667, 0.1667, 0.2556], ["H", 0.3333, 0.5, 0.2556], ["H", 0.5, 0.8333, 0.2556], ["H", 0.5, 0.3333, 0.2556], ["H", 0.6667, 0.6667, 0.2556], ["H", 0.8333, 0.0, 0.2556], ["H", 0.6667, 0.1667, 0.2556], ["H", 0.8333, 0.5, 0.2556], ["H", 0.0, 0.8333, 0.2556], ["H", 0.0, 0.3333, 0.2556], ["O", 0.3128, 0.9987, 0.9202], ["Ta", 0.6216, 0.7031, 0.8672], ["O", 0.6174, 0.6523, 0.6802], ["O", 0.2756, 0.446, 0.9107], ["O", 0.6944, 0.8473, 0.9644], ["O", 0.3372, 0.0349, 0.6819], ["O", 0.2371, 0.3379, 0.835], ["O", 0.3336, 0.6739, 0.6316], ["O", 0.8212, 0.6794, 0.9622], ["O", 0.691, 0.3128, 0.683], ["O", 0.7701, 0.3332, 0.8682], ["Ta", 0.0145, 0.8432, 0.8556], ["O", 0.8289, 0.1496, 0.7561], ["Ta", 0.6909, 0.4677, 0.7535], ["O", 0.6937, 0.7659, 0.9086], ["O", 0.3183, 0.781, 0.8318], ["Ta", 0.6469, 0.1252, 0.865], ["O", 0.1443, 0.4799, 0.7903], ["O", 0.8967, 0.4311, 0.8107], ["O", 0.433, 0.5555, 0.7844], ["O", 0.349, 0.1647, 0.9662], ["O", 0.6568, 0.0946, 0.8263], ["Ta", 0.3119, 0.7741, 0.8708], ["O", 0.3444, 0.6297, 0.7296], ["O", 0.8111, 0.1645, 0.6895], ["O", 0.9558, 0.2089, 0.8067], ["O", 0.1693, 0.1686, 0.6764], ["Ta", 0.1577, 0.5143, 0.7076], ["O", 0.2717, 0.4624, 0.6838], ["O", 0.5902, 0.5277, 0.8857], ["Dy", 0.3543, 0.8391, 0.6603], ["O", 0.3183, 0.6431, 0.9637], ["O", 0.4314, 0.6856, 0.8749], ["O", 0.648, 0.1626, 0.9155], ["O", 0.495, 0.5224, 0.8385], ["O", 0.176, 0.3348, 0.629], ["O", 0.5455, 0.8694, 0.6864], ["O", 0.1812, 0.8605, 0.632], ["O", 0.9774, 0.8182, 0.9141], ["O", 0.3126, 0.1683, 0.631], ["Dy", 0.6763, 0.5043, 0.6613], ["O", 0.8229, 0.6561, 0.631], ["O", 0.623, 0.8659, 0.7571], ["O", 0.9866, 0.3573, 0.9152], ["O", 0.0122, 0.9939, 0.6305], ["Dy", 0.6382, 0.511, 0.9331], ["O", 0.2613, 0.1985, 0.793], ["O", 0.6825, 0.8477, 0.6308], ["O", 0.1309, 0.544, 0.8573], ["O", 0.7826, 0.0879, 0.8792], ["Ta", 0.5023, 0.6618, 0.7511], ["Ta", 0.6871, 0.8383, 0.6719], ["O", 0.0341, 0.8551, 0.6835], ["Ta", 0.3069, 0.3464, 0.6581], ["Ta", 0.0196, 0.7483, 0.7183], ["O", 0.5868, 0.3927, 0.7888], ["Ta", 0.1534, 0.0039, 0.657], ["O", 0.1676, 0.8423, 0.8771], ["O", 0.0956, 0.0543, 0.85], ["O", 0.9526, 0.9717, 0.7954], ["O", 0.4634, 0.9635, 0.8766], ["Ta", 0.099, 0.1548, 0.8159], ["O", 0.9955, 0.9819, 0.9658], ["O", 0.1643, 0.6993, 0.702], ["Dy", 0.3695, 0.3543, 0.8816], ["O", 0.9722, 0.4651, 0.6302], ["O", 0.4757, 0.2917, 0.9143], ["O", 0.6911, 0.3342, 0.6309], ["O", 0.6115, 0.7945, 0.8302], ["O", 0.4988, 0.9996, 0.6312], ["O", 0.8375, 0.5899, 0.7161], ["O", 0.0014, 0.8926, 0.7409], ["O", 0.5654, 0.075, 0.7203], ["O", 0.8286, 0.8168, 0.8585], ["Ta", 0.9811, 0.8095, 0.779], ["O", 0.0748, 0.722, 0.7582], ["O", 0.4584, 0.3317, 0.68], ["O", 0.022, 0.5047, 0.963], ["O", 0.6444, 0.3284, 0.9627], ["O", 0.2003, 0.6799, 0.9131], ["Ta", 0.4829, 0.154, 0.94], ["O", 0.8277, 0.1721, 0.9637], ["Ta", 0.8422, 0.3095, 0.6561], ["Ta", 0.8358, 0.1772, 0.9227], ["O", 0.0605, 0.3968, 0.7384], ["O", 0.9101, 0.6287, 0.8578], ["O", 0.9075, 0.048, 0.9204], ["O", 0.4492, 0.2485, 0.8436], ["O", 0.1623, 0.345, 0.9647], ["Ta", 0.8425, 0.8658, 0.9383], ["O", 0.7987, 0.6548, 0.7781], ["O", 0.9975, 0.4287, 0.6821], ["O", 0.535, 0.3024, 0.7343], ["O", 0.8283, 0.4103, 0.758], ["O", 0.0645, 0.8232, 0.8175], ["Ta", 0.4345, 0.3525, 0.8148], ["O", 0.4986, 0.0145, 0.9649], ["O", 0.1555, 0.8218, 0.9655], ["O", 0.8373, 0.1699, 0.6304], ["O", 0.4827, 0.4751, 0.6317], ["Dy", 0.7325, 0.9727, 0.8005], ["Ta", 0.1511, 0.822, 0.9255], ["Ta", 0.5073, 0.1962, 0.7], ["O", 0.8043, 0.9294, 0.7054], ["Ta", 0.9358, 0.4768, 0.8493], ["O", 0.601, 0.5772, 0.7363], ["Ta", 0.9628, 0.357, 0.7773], ["Ta", 0.7314, 0.0496, 0.722], ["O", 0.5, 0.5032, 0.9648], ["Ta", 0.1786, 0.4912, 0.9387], ["Dy", 0.3223, 0.5821, 0.8227]]}, "definitions": "The barrier for holes is the channel's valence edge less the insulator's, and that for electrons is the insulator's conduction edge less the channel's. By our own rule, the glass's valence edge passes over one filled level for every 20 anions, which in oxides usually puts it 0.2 to 0.7 eV under the highest, and with nitrogen can put it further. Its conduction edge passes over up to as many empty levels that are spread over fewer than ten atoms.", "run_times": ["r²SCAN and HSE06 on the channel's crystal in our DFT code (8 atoms): 8 s on 16 vCPUs (Intel Xeon).", "melt, quench and vibrations of the glass with PET-MAD, 6 runs (99 atoms): 904 to 1,791 s each on 4 vCPUs (AMD EPYC, Intel Xeon).", "r²SCAN relaxation of the glass in our DFT code, 6 runs (99 atoms): 197 to 873 s each on 16 vCPUs (Intel Xeon).", "levels of the glass in our DFT code, once with HSE06 and twice with dielectric-dependent PBE0, 6 runs (99 atoms): 336 to 474 s each on 16 vCPUs (Intel Xeon).", "melt and quench of the insulator on the channel with PET-MAD, 10 runs (279 atoms): 509 to 1,966 s each on 16 vCPUs (AMD EPYC, Intel Xeon).", "r²SCAN relaxation of the stack in our DFT code, 10 runs (375 atoms): 226 to 794 s each on 16 vCPUs (Intel Xeon)."]}